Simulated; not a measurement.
{"formula": "Mg3(BO3)2", "space_group": "Pnnm", "property": "large polarons", "method": {"name": "r²SCAN, by Fröhlich's model and Feynman's solution of it, from the band masses, the Born charges and the vibrations at Γ", "program": "dft", "known_error": "In our tests on six simple semiconductors and halides, the electrons' coupling lay within 20% of the value that follows from measurements in five (listed by Devreese, arXiv:cond-mat/0004497) and was half of it in CuCl (whose measured phonon we took from memory), and holes, edges of d or f bands and compounds of Pb, Bi or Po weren't tested."}, "notes": ["Masses are in electron masses, at the polar phonons' energy from each band edge, and α is the Fröhlich coupling. The model leaves out short-range forces, which can trap a carrier whatever its α.", "Here k is in the reciprocal vectors of the cell that is given.", "The remaining notes are on the crystal's structure and ground state.", "The gap in r²SCAN is typically 20 to 30% too narrow, by our tests."], "caution": "Some of these results are doubtful; see the notes after them.", "structure": {"cell": {"a": 4.499, "b": 5.39, "c": 8.411}, "sites": [["Mg", "2a", 0, 0, 0], ["Mg", "4f", 0, 0.5, 0.1867], ["B", "4g", 0.4539, 0.2555, 0], ["O", "4g", 0.2508, 0.6793, 0], ["O", "8h", 0.2019, 0.7044, 0.3609]], "relaxed_in": "r²SCAN", "starting_structure": "a measured one from the Crystallography Open Database"}, "values": {"electron_frohlich_coupling": 1.94, "electron_polaron_binding_meV": 174, "electron_polaron_mass_m_e": 0.66, "hole_frohlich_coupling": 6.46, "hole_polaron_binding_meV": null, "hole_polaron_mass_m_e": null, "mean_longitudinal_polar_phonon_meV": 87}, "ground_state": {"method": "r²SCAN", "program": "dft", "energy_above_hull_meV_per_atom": 0, "magnetic_order": "none"}, "notes_on_the_results": {"notes": ["ε∞ is 2.75 and ε₀ is 7.10, and 1/ε∞ − 1/ε₀, as a mean over directions, is 0.223. The longitudinal polar modes that screen most lie between 58 and 171 meV.", "Electrons, at Γ: the conductivity mass is 0.46, and α uses ⟨√m⟩² = 0.46. Summed over the polar modes, α is 1.94, and with a mean phonon of 87 meV the length √(ħ/2mω) is 9.8 Å. The polaron is bound by 174 meV, and its mass is 0.66.", "Holes, at a point near k = (0.43, 0, 0): the conductivity mass is 4.6, and α uses ⟨√m⟩² = 5.1. Summed over the polar modes, α is 6.46, and with a mean phonon of 87 meV the length √(ħ/2mω) is 2.9 Å. The polaron is bound by 637 meV, and its mass is 55. The polaron's binding and mass count as no value, since so strongly coupled a carrier may well trap itself and hop, which a large polaron's model doesn't describe."]}, "run_times": {"this_property": ["r²SCAN DFPT Γ-point phonons, permittivity and Born charges with their ground state (22 atoms, 48 k-points, further k-points of its own for the field's response): 25 s on 16 vCPUs (AMD EPYC).", "r²SCAN single point with band energies, 2 runs (22 atoms, 48 k-points): 5 s (bands at 56 k-points) and 6 s (bands at 99 k-points) on 16 vCPUs (AMD EPYC).", "r²SCAN single point with band energies, 4 runs (22 atoms, 48 k-points): from 8 s (bands at 1 k-point) to 10 s (bands at 5 k-points) on 4 vCPUs (AMD EPYC), summing to 36 s.", "Together these used 12 vCPU-minutes."]}}